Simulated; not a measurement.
{"formula": "PtO2", "space_group": "R-3m", "property": "one free layer's structure and bands, and the energy to peel it off the crystal", "method": {"name": "r²SCAN+rVV10, with HSE06 for the gap that is marked so", "program": "dft", "known_error": "In our tests its exfoliation energies lay within the wide scatter of measurements for three crystals and 35% under the one measurement for a fourth, the gaps of 11 monolayers were on average a fifth narrower than tunnelling spectra give on a substrate (which itself narrows them), and the ionisation energies of three dichalcogenides were within 0.15 eV of the usual values on a substrate, so that with the narrow gaps their affinities came out 0.4 to 0.6 eV too large, while wide-gap BN's ionisation energy was 1.5 eV too small. Those tests were all without HSE06."}, "notes": ["The layer's other figures leave out spin–orbit coupling.", "The shortest contact between the crystal's layers is O–O.", "The layer was relaxed with about 14 Å of vacuum between its images, keeping its symmetry, and wasn't tested for distortions or unstable vibrations. Its cell is converged to about 0.3% by its stress, with any steps made between relaxations in fixed cells.", "The space group and the ground state are the bulk crystal's, as are the sizes of the errors in the later notes, though their warnings about the method hold for the layer too.", "The remaining notes are on the crystal's structure and ground state.", "In our tests on compounds of Rh, Ir, Pd, Pt or Au with oxygen or a halogen, the gap in r²SCAN+rVV10 was typically 30 to 50% narrower than HSE06's, which may itself be too wide."], "caution": "Some of these results are doubtful; see the notes after them.", "structure": {"free_layer": {"layer_group_in_its_standard_setting": "p-3m1", "cell": {"a": 3.107, "b": 3.107, "gamma": 120.0}, "columns": ["element", "x", "y", "height_Å"], "atoms": [["Pt", 0.0, 0.0, 0.0], ["O", 0.3333, 0.6667, -0.945], ["O", 0.6667, 0.3333, 0.945]], "relaxed_in": "r²SCAN+rVV10"}, "bulk_crystal": {"cell": {"a": 3.116, "c": 12.64}, "sites": [["Pt", "3a", 0, 0, 0], ["O", "6c", 0, 0, 0.2592]], "relaxed_in": "r²SCAN+rVV10", "starting_structure": "a calculated one from the Alexandria database"}}, "values": {"exfoliation_energy_meV_per_Å2": 27.1, "exfoliation_energy_meV_per_atom": 76, "exfoliation_energy_from_a_better_stacking_meV_per_Å2": 30.1, "layer_band_gap_eV": 2.13, "layer_gap_is_direct": false, "layer_least_direct_gap_eV": 2.61, "layer_valence_top_at": "a point 0.2 of the way from Γ to M", "layer_conduction_bottom_at": "a point 0.7 of the way from Γ to M", "layer_band_gap_hse06_eV": 3.47, "layer_band_gap_with_spin_orbit_eV": 2.14, "layer_ionisation_energy_eV": 7.29, "layer_electron_affinity_eV": 5.16, "layer_magnetic_order": "none", "layer_thickness_between_outermost_nuclei_Å": 1.89, "layer_strain_when_freed_percent": -0.3, "layer_spacing_in_the_crystal_Å": 4.21, "shortest_contact_between_layers_Å": 2.95}, "ground_state": {"method": "r²SCAN+rVV10", "program": "dft", "energy_above_hull_meV_per_atom": 78, "magnetic_order": "none"}, "notes_on_the_results": {"notes": ["By an estimate from runs of rigid layers, the crystal would gain 2.9 meV/Å² by sliding its layers to another stacking.", "Where the edges lie is less sure than the gap, since other valleys may come close.", "In HSE06, by the DFT code, at the same positions and without spin–orbit coupling, the layer's gap is 3.47 eV, indirect by 0.47 eV. The crystal's gap in HSE06 is 2.98 eV.", "In the DFT code's r²SCAN+rVV10, the layer's gap is 2.14 eV with spin–orbit coupling and 2.13 eV without.", "The remaining notes are on the crystal's structure and ground state.", "The crystal's relaxation began in space group P-1 with 3 atoms in the primitive cell, and ended within 0.03 Å of the higher symmetry of space group R-3m.", "The crystal lies 78 meV per atom above another structure of this formula, a measured one (COD 1530633) in space group Pnnm."]}, "run_times": {"this_property": ["r²SCAN+rVV10 single point, 8 runs (3 atoms): from 3 s to 8 s (both of those: 448 k-points) on 4 vCPUs, summing to 37 s.", "r²SCAN+rVV10 relaxation in a fixed cell, 3 runs (3 atoms, 64 k-points, cell with vacuum, 4 steps): 4 to 5 s each on 4 vCPUs (Intel Xeon), summing to 14 s.", "r²SCAN+rVV10 single point with band energies, 6 runs (3 atoms, 64 k-points, cell with vacuum): from 3 s (bands at 12 k-points) to 5 s (bands at 73 k-points) on 4 vCPUs (AMD EPYC), summing to 24 s.", "HSE06 single point with band energies, 2 runs (3 atoms): 8 s (256 k-points, bands at 7 k-points) and 11 s (144 k-points, bands at 4 k-points) on 16 vCPUs.", "r²SCAN+rVV10+SOC single point with band energies (3 atoms, 98 k-points, bands at 13 k-points, cell with vacuum): 5 s on 4 vCPUs (AMD EPYC).", "Together these used 10 vCPU-minutes."]}}